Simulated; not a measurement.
{"formula": "Ti8O13", "space_group": "R-3", "property": "orbital make-up of the electronic states", "method": {"name": "r²SCAN+U (U = 1.4 eV on Ti), with Löwdin's projections of the states", "program": "our DFT code", "known_error": "In our tests on eleven compounds of Cr to Ni, VASP's U, which acts on other orbitals than our DFT code's, gave the d states 1 to 9 points more of the valence edge, in one made the lowest empty state another band's, and moved the d states' centre up by up to 0.4 eV and the anion's p down by up to 0.6 in the five where those were compared, while another choice of orbitals often changes a share by 10 to 60% of itself."}, "notes": ["Our DFT code projects the states on free atoms' orbitals, made orthogonal by Löwdin's method, and our own script averages over energy, so counts and shares are approximate.", "A shell's centre is the mean energy of the middle 80% of its filled states, over all its element's atoms, and its marks are the means around their 10% and 90% points. Its count includes its share of the bonds, so a formally empty shell has one too.", "What a shell has below the lowest energy that is counted, as in the 2s bands of N, O and F, is left out, so its count can be short.", "Energies are from the valence-band top, and states are counted down to −12 eV. A shell may have gaps between its marks, so its centre is a mean and needn't be a level. Weight in a distant band can pull a mark far out, and the centre too.", "The U lowers the filled states of the shell that it acts on and raises the empty ones, so these figures depend on its size.", "The shares of the highest filled and the lowest empty state are means over any states that are degenerate with them. Those within 0.3 eV can differ, since a flatter band nearby can outweigh that state.", "The rest of the states lies in shells that aren't named, such as most elements' outer s, or in no orbital, as between the atoms. Most metals' empty p shells aren't projected on, so their neighbours' counts and shares take in part of that weight.", "The remaining notes are on the crystal's structure and ground state.", "r²SCAN+U can choose the wrong magnetic order, or give one to a crystal that really has none.", "A U can give moments to a compound with one d electron that really has none, as it does the metal SrVO₃, and VO₂, whose ions really pair."], "caution": "The crystal's structure or ground state is in some doubt; see the notes after the results.", "structure": {"cell": {"a": 7.906, "c": 14.032}, "sites": [["Ti", "6c", 0, 0, 0.271], ["Ti", "18f", 0.0141, 0.2433, 0.9159], ["O", "3a", 0, 0, 0], ["O", "18f", 0.0177, 0.2007, 0.1684], ["O", "18f", 0.0822, 0.2398, 0.666]], "relaxed_in": "r²SCAN+U (U = 1.4 eV on Ti)", "starting_structure": "a calculated one from the Materials Project"}, "values": {"filled_shells": {"Ti 3d": {"electrons_per_atom": 2.1, "centre_eV": -4.09, "lower_mark_eV": -6.7, "upper_mark_eV": -0.1}, "O 2p": {"electrons_per_atom": 5.0, "centre_eV": -5.1, "lower_mark_eV": -6.8, "upper_mark_eV": -3.5}}, "shares_within_0.3_eV_of_the_valence_band_top_percent": {"Ti 3d": 84, "O 2p": 14, "the rest": 2}, "shares_within_0.3_eV_of_the_conduction_band_bottom_percent": {"Ti 3d": 91, "O 2p": 7, "the rest": 2}, "shares_of_the_highest_filled_state_percent": {"Ti 3d": 85, "O 2p": 13, "the rest": 2}, "shares_of_the_lowest_empty_state_percent": {"Ti 3d": 92, "O 2p": 7, "the rest": 1}}, "ground_state": {"method": "r²SCAN+U", "program": "our DFT code", "energy_above_hull_meV_per_atom": 29, "magnetic_order": "antiferromagnetic"}, "notes_on_the_results": {"notes": ["The remaining notes are on the crystal's structure and ground state.", "The electrons with a U may settle in several states, and this is the lowest that a search found in this cell."]}, "run_times": {"this_property": ["Our DFT code, r²SCAN+U single point with density of states (42 atoms, 4×4×4 k-mesh, 9×9×9 k-mesh for the density of states, spin-polarised): 4.2 min on 16 vCPUs (Intel Xeon)."]}}